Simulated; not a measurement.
{"formula": "CoIrSi", "space_group": "Pnma", "property": "magnetocrystalline anisotropy and orbital moments", "method": {"name": "r²SCAN with spin–orbit coupling, in the projected form, by second variation, summed by tetrahedra, without the spins' canting", "program": "dft", "known_error": "On 20 ferromagnetic metals in our tests, given their measured structures and orders, it had the measured easy direction for 16 and the anisotropy constant within a factor of two for 10, but another order can reverse its sign. r²SCAN has no unique form for spins that can tilt. On 60 random magnets with small cells, in the DFT code but with smearing, older PAW data and coarser k-meshes, the spin–orbit part in its multicollinear form, which we trust less, differed from the projected form's by a median of 21%, and had the other sign for 6."}, "notes": ["The anisotropy field is 2K/M, the magnetic hardness is √(K/μ₀M²), and the bound on the energy product is for a coercivity as large as that field.", "The anisotropy is for 0 K, and includes the dipolar energy. We haven't tested the orbital moments against measurements.", "The remaining notes are on the crystal's structure and ground state.", "r²SCAN puts the magnetic metals Cr, Fe and Co too low in energy beside many of their compounds, so one that has been made can seem unstable, most of all where that element is among its competing phases.", "r²SCAN can give a metal moments that are too large, or that the real one lacks, and can choose the wrong order."], "caution": "Some of these results are doubtful; see the notes after them.", "structure": {"cell": {"a": 5.058, "b": 3.897, "c": 7.431}, "sites": [["Co", "4c", 0.0308, 0.25, 0.2202], ["Ir", "4c", 0.1833, 0.25, 0.5614], ["Si", "4c", 0.1886, 0.25, 0.8916]], "relaxed_in": "r²SCAN", "starting_structure": "a calculated one from the Alexandria database"}, "values": {"anisotropy_constant_MJ_per_m3": 0.54, "anisotropy_energy_meV_per_magnetic_atom": 0.12, "easy_axis": "c", "hard_axis": "a", "direction_is_clear_of_the_k_point_error": true, "anisotropy_field_T": 3.1, "magnetic_hardness_parameter": 1.86, "bound_on_the_energy_product_kJ_per_m3": 39, "spin_magnetisation_T": 0.44, "orbital_moments_μB": {"spins along c": {"Co": 0.033, "Ir": 0.003}, "spins along b": {"Co": 0.051, "Ir": 0.004}}}, "ground_state": {"method": "r²SCAN", "program": "dft", "energy_above_hull_meV_per_atom": 33, "magnetic_order": "ferromagnetic"}, "notes_on_the_results": {"notes": ["Spin–orbit coupling is added to the collinear state by second variation. In r²SCAN the spin moments within atomic spheres are Co 1.47, Ir 0.10, Si −0.04 μB.", "The easiest direction is c. Spins along b cost 0.124 meV per magnetic atom more, and along a, the hardest, 0.487. The barrier between the first two is K = 0.54 MJ/m³, to within about 0.27 from the k-points and how they are summed.", "In meV per magnetic atom, the energy along b less that along c is made of +0.002 from spin–orbit coupling in second variation with smearing, +0.121 from removing the smearing and +0.001 from the dipolar fields between the atoms (without a sample's shape). Half the change in each element's spin–orbit energy is Co −0.372, Ir +0.333, Si +0.008. That splits what two elements cause together equally between them, and would add up to the first part if second order were exact. The shares leave out what removing the smearing adds, so they are at best a rough guide to which element causes the anisotropy.", "Orbital moments are means over a site's atoms, projected on orthogonalised (Löwdin) atomic orbitals, in second variation, and positive where parallel to the atom's spin.", "The elements' parts nearly cancel, so second variation may be far off a self-consistent result.", "The dipolar part is summed over the spin density of the run without spin–orbit coupling. It leaves out each atom's field on itself, taking an atom to be all the points that lie nearest to it.", "In its projected form, r²SCAN sees the spin density only along the direction that is being tested, so a tilt of the spins away from that direction has no exchange field. Symmetry lets the spins cant when they lie along some of these directions. The projected form leaves out the energy of that canting, which can exceed the whole anisotropy, and reverse its sign.", "The finest k-mesh has 8,640 points. The directions' energies are summed on it by tetrahedra, which have no smearing but converge more slowly with the k-mesh. The density, the spin and orbital moments and the elements' shares have a Gaussian smearing of 0.1 eV. The PAW data and the cutoff, of 627 eV, are the defaults of the DFT code."]}, "run_times": {"this_property": ["r²SCAN single point (12 atoms, 320 k-points, spin-polarised): 22 s on 8 vCPUs (Intel Xeon).", "NumPy and SciPy, dipolar sum over the spin density: 5 s on 8 vCPUs (Intel Xeon).", "r²SCAN single point with force-theorem magnetic anisotropy, continued from the converged state, 2 runs (12 atoms, 320 k-points, spin-polarised): 4.2 min (2,560-point k-mesh for the non-self-consistent bands) and 8.2 min (8,640-point k-mesh for the non-self-consistent bands) on 8 vCPUs (Intel Xeon).", "Together these used 1.7 vCPU-hours."]}}